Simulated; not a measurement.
{"formula": "NaF", "space_group": "Fm-3m", "property": "relaxed structure and ground state", "method": {"name": "revPBE", "program": "dft", "in_general": "The crystal is relaxed with density functional theory in a plane-wave PAW code, using revPBE, a GGA functional, with spin. DFT starts from a learned potential's guess (PET-MAD or PET-OMat) where that lies near the starting structure, and from the starting structure too where the guess goes far. A few collinear magnetic orders are tried wherever a moment survives, and the relaxation keeps the starting symmetry unless such an order lowers it. All this is at 0 K, for perfectly ordered crystals, without zero-point energy, spin–orbit coupling, a Hubbard U or long-range dispersion forces."}, "values": {"volume_Å3_per_atom": 13.84, "density_g_per_cm3": 2.52, "formation_energy_eV_per_atom": -2.625, "band_gap_eV": 6.06, "least_direct_gap_eV": 6.06, "magnetic_order": "none"}, "structure": {"cell": {"a": 4.802}, "sites": [["Na", "4a", 0, 0, 0], ["F", "4b", 0.5, 0.5, 0.5]], "relaxed_in": "revPBE", "starting_structure": "a measured one from the Crystallography Open Database", "before_relaxation": {"space_group": "Fm-3m", "cell": {"a": 4.634}, "sites": [["Na", "4a", 0, 0, 0], ["F", "4b", 0.5, 0.5, 0.5]]}}, "measured": ["Measured at 303 K: a = 4.634 Å (Deshpande, Acta Crystallographica, 1961; COD 9007457). The relaxed volume is 11.3% larger."], "notes_on_the_results": {"notes": ["Relaxed NaF: space group Fm-3m, 2 atoms in the primitive cell, 13.84 Å³ per atom, 2.52 g/cm³", "Neighbours: Na has 6 F at 2.40 Å [NaF₆ octahedron]. F has 6 Na at 2.40 Å. The shortest Na–Na distance is 3.40 Å.", "Formation energy: −2.625 eV per atom, from bcc Na (space group Im-3m) and F₂ molecules.", "Magnetism: no moments survive from a start with parallel spins.", "Band gap (revPBE): 6.06 eV, direct, at Γ."]}, "run_times": {"this_calculation": ["revPBE single point, 2 runs (2 atoms): 1 s (7×7×7 k-mesh, spin-polarised) and 1 s (11×11×11 k-mesh) on 4 vCPUs (Intel Xeon).", "revPBE relaxation (2 atoms, 7×7×7 k-mesh, 6 steps): 2 s on 4 vCPUs (Intel Xeon).", "revPBE single point with band energies, 2 runs (2 atoms, 7×7×7 k-mesh): 1 s (bands at 72 k-points) and 1 s (bands at 2 k-points) on 4 vCPUs (Intel Xeon).", "Together these used 24 vCPU-seconds."]}}